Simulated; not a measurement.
{"material": "amorphous Hf₄₀Si₃₇Al₂₃ oxide", "nominal_atomic_percent": {"Al": 7.97, "Hf": 13.86, "O": 65.34, "Si": 12.82}, "how_its_cells_were_made": "The learned potential PET-MAD-S 1.6 cooled 6 melts of about 101 atoms (starting temperature 4100 to 4500 K) at 91 to 98 K/ps, with its pressure corrected to DFT's, to 45% of their starting temperature, and then to 300 K in a few ps. VASP, in r²SCAN+rVV10 without spin, then relaxed each glass's atoms and volume at 0 K. Springs kept the hot anions from pairing. So fast a quench leaves more disorder than a real glass has, and the composition may really crystallise or unmix.", "cell": "Number 5 of 6. One cell's values scatter about the glass's.", "atoms_in_the_cell": {"Al": 8, "Hf": 14, "O": 66, "Si": 13}, "structure": {"method": "A learned potential's quench, last relaxed in r²SCAN+rVV10 by our DFT code.", "cubic_cell_side_angstrom": 10.824, "positions_angstrom": {"Al": [[0.18, 7.63, 2.67], [6.25, 0.7, 2.59], [10.45, 9.53, 5.28], [2.44, 4.8, 2.54], [0.46, 8.45, 10.81], [5.18, 8.75, 8.87], [4.65, 4.78, 6.13], [6.99, 6.19, 5.88]], "Hf": [[8.95, 10.81, 0.45], [9.89, 3.09, 9.14], [6.38, 7.84, 0.57], [0.31, 0.26, 2.87], [4.85, 7.69, 4.13], [6.82, 10.01, 5.65], [1.74, 6.24, 5.58], [7.97, 8.49, 3.3], [10.04, 6.76, 7.59], [3.24, 9.29, 6.59], [9.8, 5.26, 4.28], [9.52, 5.95, 0.06], [6.97, 5.55, 8.88], [1.31, 1.0, 6.58]], "O": [[5.7, 9.69, 10.41], [4.78, 2.47, 7.85], [4.65, 0.6, 2.05], [1.48, 9.12, 9.58], [3.15, 3.17, 2.91], [10.42, 7.24, 9.55], [5.87, 4.06, 9.66], [8.4, 0.24, 7.11], [2.74, 5.98, 9.59], [0.45, 2.01, 1.86], [1.81, 0.74, 8.61], [2.92, 10.58, 0.29], [3.0, 7.75, 5.21], [8.68, 9.76, 9.54], [3.8, 8.95, 2.41], [0.05, 0.46, 4.91], [7.93, 9.04, 1.33], [4.86, 9.32, 5.45], [8.04, 6.63, 7.35], [4.35, 3.05, 5.47], [9.95, 4.08, 0.67], [4.34, 7.51, 0.38], [0.61, 4.47, 2.92], [8.28, 2.9, 7.81], [0.8, 4.14, 9.31], [10.23, 7.44, 1.12], [1.36, 9.81, 6.29], [6.22, 7.51, 2.57], [0.76, 6.64, 3.95], [3.24, 5.32, 7.04], [9.0, 5.0, 9.11], [6.91, 0.8, 9.18], [6.99, 0.7, 0.94], [1.53, 7.06, 7.49], [9.04, 0.82, 2.68], [4.86, 1.61, 10.36], [6.56, 10.11, 3.59], [10.19, 8.16, 6.34], [6.87, 2.14, 3.32], [2.72, 4.81, 4.6], [2.23, 0.06, 2.9], [10.7, 5.39, 6.14], [1.81, 2.46, 5.3], [5.26, 5.94, 4.97], [8.66, 9.66, 4.88], [6.05, 5.13, 7.12], [1.68, 7.9, 1.34], [8.7, 2.02, 5.21], [6.55, 9.45, 7.76], [10.71, 10.04, 0.95], [8.06, 5.13, 5.02], [3.44, 0.65, 6.36], [2.01, 4.75, 0.84], [9.29, 3.4, 3.12], [9.21, 6.88, 3.28], [4.04, 7.69, 7.85], [3.42, 6.39, 2.64], [10.45, 1.93, 7.34], [10.72, 9.13, 3.51], [6.14, 7.33, 9.36], [3.27, 3.44, 9.71], [6.84, 7.85, 5.06], [6.03, 1.0, 5.99], [7.6, 6.23, 0.2], [3.8, 9.94, 8.62], [9.48, 1.61, 10.3]], "Si": [[7.7, 10.42, 8.46], [2.95, 3.19, 4.48], [3.39, 10.52, 1.86], [3.27, 7.6, 1.55], [2.17, 4.53, 10.11], [10.59, 3.42, 2.01], [4.69, 1.69, 6.47], [5.99, 0.5, 10.49], [2.45, 10.4, 9.54], [8.88, 1.83, 6.79], [4.75, 2.94, 9.42], [8.43, 2.05, 3.6], [2.93, 6.52, 8.12]]}}, "density": {"method": "The volume that VASP's r²SCAN+rVV10 gave after the learned potential's quench.", "known_error": "It was 4% from the measured density (root mean square) in 45 oxide glasses and dense films.", "g_per_cm3": 5.41}, "thermal_conductivity": {"method": "Calculated by the harmonic theory of Allen and Feldman, in r²SCAN+rVV10 without spin, by our plane-wave PAW DFT code. That relaxed the cell's atoms again at its volume, to 0.003 eV/Å, and found its force constants by perturbation theory, at 500 eV and Γ. They were interpolated to 4×4×4 wavevectors, with the long-ranged forces of the Born charges. A mode's diffusivity sums its couplings to the others by the heat flux, and we gave that sum's delta function a Gaussian's standard deviation of 1.3 meV, which is four spacings of the lower half of the modes. The modes have Bose–Einstein statistics, and the structure is frozen at every temperature. Anharmonicity, the long free paths of sound waves, any electrons' heat and a film's interfaces are left out.", "known_error": "It usually reads low, and it failed its check on films. For about 55 bulk oxide glasses at room temperature, it gave a median 0.8 of the measured value, and 0.65 to 1.1 for eight in ten. About a quarter of those were measured as diffusivities, which we multiplied by our own heat capacities. For 19 oxide and nitride films the median was 0.8 too, but that range was 0.5 to 1.6, and it predicted the changes between one laboratory's films no better than assuming none. In–Zn and In–Ga–Zn oxides read 0.45 to 0.75, and no oxide of Hf or Zr could be checked. Other temperatures are nearly unchecked, and the cold values can be much lower still, as Si₃N₄'s was at 100 K.", "at_300_k_w_per_m_k": 0.749, "along_x_y_and_z_at_300_k_w_per_m_k": [0.779, 0.653, 0.815], "by_temperature_w_per_m_k": {"100 K": 0.352, "150 K": 0.498, "200 K": 0.607, "250 K": 0.689, "300 K": 0.749, "400 K": 0.829, "500 K": 0.877, "600 K": 0.906}}, "dielectric_response": {"method": "Perturbation theory in r²SCAN+rVV10 by our DFT code, on a shifted 2×2×2 mesh, with the ions' part from the harmonic modes at Γ. One soft mode can dominate that part in a cell.", "known_error": "These weren't themselves checked against measurements. In 356 oxide cells both constants were a median 2% above those of a method in VASP, whose static constant erred by about 25% against measured oxides. That one was 1.6 to 1.8 times too high for five of nine films with much La or Zr, and only 0.4 to 0.6 of the four highest measured constants, those of Nb₂O₅, SrTa₂O₆, LaLuO₃ and a bismuth borate.", "electronic_dielectric_constant": 3.15, "static_dielectric_constant": 9.75, "mean_born_charges_e": {"Al": 3.02, "Hf": 4.56, "O": -2.0, "Si": 3.4}}, "run_times": ["r²SCAN+rVV10 relaxation, perturbation theory with a field and Allen–Feldman sums in our DFT code (101 atoms): 572 s on 16 vCPUs (AMD EPYC)."]}